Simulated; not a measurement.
{"formula": "MgAl2VO6", "space_group": "P1", "property": "magnetic ordering temperature, exchange couplings and magnons", "method": {"name": "r²SCAN+U (U = 1 eV on V) fit to collinear orders' energies, with a classical Monte Carlo", "program": "The DFT code and UppASD 6.0.2", "known_error": "On oxides and fluorides with a U it was mostly too low, and came within a quarter of the measured ordering temperature for 7 of 9 in our first test but only 1 of 11 in a second, where it gave 0.1 to 2 times the measured one, and it was far too high for a ferromagnetic iodide."}, "notes": ["The couplings are from the energies of collinear orders, with the relaxed crystal held. 20 runs were made, in cells of up to 40 atoms. The k-meshes have 30 to 60 points.", "The Curie–Weiss temperature is much rougher than an ordering temperature, and can have the wrong sign where couplings compete.", "A coupling's neighbours are the number of such pairs that an atom of its first site has, on average.", "With the same couplings, quantum spins S would have mean-field and Curie–Weiss temperatures (S + 1)/S times as large as these classical ones.", "With a U the couplings and magnons may still be too strong. Classical spins order too low, which can hide that in the temperature.", "The remaining notes are on the crystal's structure and ground state.", "r²SCAN+U can choose the wrong magnetic order, or give one to a crystal that really has none.", "A U can give moments to a compound with one d electron that really has none, as it does the metal SrVO₃, and VO₂, whose ions really pair."], "structure": {"cell": {"a": 4.846, "b": 4.913, "c": 5.226, "alpha": 62.06, "beta": 89.72, "gamma": 60.77}, "sites": [["Mg", "1a", 0, 0, 0], ["Al", "1a", 0.2964, 0.4177, 0.8691], ["Al", "1a", 0.7873, 0.4323, 0.3655], ["V", "1a", 0.4945, 0.0099, 0.4767], ["O", "1a", 0.0834, 0.5019, 0.1658], ["O", "1a", 0.2113, 0.9071, 0.6589], ["O", "1a", 0.4263, 0.9114, 0.1669], ["O", "1a", 0.5815, 0.2409, 0.6605], ["O", "1a", 0.6723, 0.2536, 0.1719], ["O", "1a", 0.9081, 0.5393, 0.6516]], "relaxed_in": "r²SCAN+U (U = 1 eV on V)", "starting_structure": "a calculated one from the Alexandria database"}, "values": {"curie_temperature_K": 5.8, "mean_field_temperature_K": 7.6, "curie_weiss_temperature_K": 7.6, "model_keeps_the_order": true, "magnon_bandwidth_meV": 6.4, "spin_wave_stiffness_meV_Å2": 16, "exchange_stiffness_pJ_per_m": 0.07, "mean_spins_with_what_they_induce_μB": {"V": 1.0}, "chief_couplings": [{"pair": "V–V", "distance_Å": 4.85, "neighbours": 2, "J_meV": 0.04}, {"pair": "V–V", "distance_Å": 4.91, "neighbours": 2, "J_meV": 0.28}, {"pair": "V–V", "distance_Å": 4.94, "neighbours": 2, "J_meV": 0.33}, {"pair": "V–V", "distance_Å": 5.23, "neighbours": 2, "J_meV": 0.17}, {"pair": "V–V", "distance_Å": 5.23, "neighbours": 2, "J_meV": 0.05}, {"pair": "V–V", "distance_Å": 5.28, "neighbours": 2, "J_meV": 0.1}, {"pair": "V–V", "distance_Å": 7.11, "neighbours": 2, "J_meV": 0.02}]}, "ground_state": {"method": "r²SCAN+U", "program": "dft", "energy_above_hull_meV_per_atom": 57, "magnetic_order": "ferromagnetic"}, "notes_on_the_results": {"notes": ["They are fitted to E = −Σ J e·e over pairs of unit vectors, so a positive J favours parallel spins. There are 7 couplings, out to 7.1 Å, which take in those of longer bonds. The fit misses the energies by 0.01 meV per spin, where those energies span 1.6 meV per spin.", "All of one atom's couplings add up to: V +1.97 meV.", "In the model this order is stable against every small turn, so no spiral, canting or other order lies lower.", "The magnons are from linear spin-wave theory without anisotropy. Their stiffness is the geometric mean of three principal values that run from 11 to 27 meV Å²."]}, "run_times": {"this_property": ["r²SCAN+U single point, 20 runs (spin-polarised): from 10 s (20 atoms, 60 k-points) to 32 s (40 atoms, 32 k-points) on 16 vCPUs (AMD EPYC), summing to 5.3 min.", "UppASD, classical Heisenberg Monte Carlo temperature scan with the model's ground state and spin waves (1 spin and 7 couplings per cell, supercells of some thousands of spins): 23 s on 16 vCPUs (AMD EPYC).", "Together these used 91 vCPU-minutes."]}}